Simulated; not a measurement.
{"formula": "Zr5Co2Au", "space_group": "I4/mcm", "property": "Mössbauer parameters", "of": {"nucleus": "197Au"}, "method": {"name": "r²SCAN", "program": "dft", "known_error": "Those of linear gold(I) were 11 to 38% too small, and those of square-planar gold(III) up to 1.9 mm/s off, most of all where the measured one is near zero. These runs use the DFT code's usual PAW data, as the ground state did."}, "notes": ["The hyperfine field rests on the calculated magnetic order, leaves out its orbital and dipolar parts, which can be as large, and isn't given as a value. It has hardly been tested at this nucleus, and may be several times off.", "Spin–orbit coupling is left out, which can move the gradients at and beside Au. In our tests it moved some heavy elements' by next to nothing, and Bi's in Bi₂Se₃ by over half.", "The gradients are those of the magnetic state, whose order, uneven filling of the orbitals or slight distortion can give a site a gradient or an asymmetry that the structure's symmetry forbids.", "The line was fitted to shifts from −1.47 to +2.45 mm/s, so one outside that range may be further off.", "The remaining notes are on the crystal's structure and ground state.", "r²SCAN puts the magnetic metals Cr, Fe and Co too low in energy beside many of their compounds, so one that has been made can seem unstable, most of all where that element is among its competing phases."], "caution": "The crystal's structure or ground state is in some doubt; see the notes after the results.", "structure": {"cell": {"a": 7.278, "c": 11.464}, "sites": [["Zr", "4c", 0, 0, 0], ["Zr", "16l", 0.1552, 0.6552, 0.1397], ["Co", "8h", 0.3701, 0.8701, 0], ["Au", "4a", 0, 0, 0.25]], "relaxed_in": "r²SCAN", "starting_structure": "a calculated one from the Alexandria database"}, "values": {"sites": {"Au": {"isomer_shift_mm_per_s": null, "quadrupole_splitting_mm_per_s": 0.45, "Vzz_1e21_V_per_m2": 4.2, "asymmetry": 0, "Vzz_axis": "along c (towards a neighbouring Zr)", "contact_hyperfine_field_T": null}}}, "ground_state": {"method": "r²SCAN", "program": "dft", "energy_above_hull_meV_per_atom": 68, "magnetic_order": "antiferromagnetic", "kind_of_order_is_decided_in_this_method": false}, "notes_on_the_results": {"notes": ["The parameters are for atoms at rest. Velocities are for the γ ray of 77.3 keV. The splitting has the sign of eQVzz, for the ground level's tabulated quadrupole moment Q of +547 mb (Stone, IAEA, INDC(NDS)-0833, 2021).", "At Au the isomer shift comes out as +6.11 mm/s.", "At Au the calculation gives a contact hyperfine field of zero.", "By Löwdin's projections in the DFT code, Au's d orbitals hold 9.49 electrons, and dxy + dx²−y² − (dxz + dyz)/2 − dz² is +0.05, with z along the axis of Vzz. These counts move charge from anions to cations, so they compare only between sites with like neighbours, and to about 0.03 electron. A positive imbalance makes Vzz more positive, but uneven p orbitals, which aren't counted, often outweigh it.", "The isomer shift is against a source in Pt, from the density at the nucleus by a straight line that is fitted to the measured shifts of 12 sites. It misses those by nearly a fifth of their range, so the shift isn't given as a value.", "The remaining notes are on the crystal's structure and ground state.", "The magnetic order is undecided, since the lowest states are too close to rank with confidence. DFT often gives a metal weak moments that the real one lacks, so this one's may not be real."]}, "run_times": {"this_property": ["r²SCAN single point with electric field gradients (32 atoms, 150 k-points, spin-polarised): 6.3 min on 16 vCPUs (Intel Xeon).", "r²SCAN single point with electric field gradients on a coarser k-mesh as a check (32 atoms, 96 k-points, spin-polarised): 2.4 min on 16 vCPUs (Intel Xeon).", "r²SCAN single point (32 atoms, 150 k-points, spin-polarised): 1.7 min on 16 vCPUs (AMD EPYC).", "Together these used 2.8 vCPU-hours."]}}